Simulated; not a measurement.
{"formula": "Ba(IO3)2·H2O", "space_group": "C2/c", "property": "band gap under pressure", "method": {"name": "r²SCAN, from cells of slightly less and more volume with the shape and atoms relaxed, at 0 K", "program": "dft", "known_error": "In our tests of r²SCAN on nine mostly stiff crystals without moments, the gap's dE/d ln V was on average 1.0 eV from the measured one and its dE/dP 7 meV per GPa, though a soft crystal's error per GPa can be many times that."}, "notes": ["The slopes leave out spin–orbit coupling, which can change them.", "The remaining notes are on the crystal's structure and ground state.", "The gap in r²SCAN is typically 20 to 30% too narrow, by our tests."], "caution": "Some of these results are doubtful; see the notes after them.", "values": {"gap_slope_with_pressure_meV_per_GPa": -42.9, "gap_slope_with_log_volume_eV": 1.42, "least_direct_gap_slope_with_log_volume_eV": 1.33, "hydrostatic_bulk_modulus_GPa": 33.1}, "measured": ["Measured: bulk modulus 37.2 GPa (single crystal, 295 K, high-pressure single-crystal X-ray diffraction to 15 GPa)."], "structure": {"cell": {"a": 13.22, "b": 8.024, "c": 9.031, "beta": 131.3}, "sites": [["Ba", "4e", 0, 0.14, 0.25], ["H", "8f", 0.033, 0.2647, 0.8625], ["I", "8f", 0.1861, 0.4641, 0.6961], ["O", "4e", 0, 0.8045, 0.25], ["O", "8f", 0.0871, 0.3444, 0.0926], ["O", "8f", 0.1467, 0.0493, 0.6335], ["O", "8f", 0.1847, 0.4076, 0.5007]], "relaxed_in": "r²SCAN", "starting_structure": "a measured one from the Crystallography Open Database"}, "ground_state": {"method": "r²SCAN", "program": "dft", "energy_above_hull_meV_per_atom": 0, "band_gap_eV": 4.25, "band_gap_with_spin_orbit_eV": 4.2, "magnetic_order": "none"}, "notes_on_the_results": {"notes": ["With 2% less and more volume (steps of 0.02 in ln V), and the shape and atoms relaxed, the pressure changes by +0.70 and −0.62 GPa, which is a bulk modulus of 33.1 GPa. Each 1% of volume changes a by 0.37%, b by 0.50% and c by 0.19%, and the angles too.", "The r²SCAN gap changes by −29 meV when squeezed and by +28 meV when stretched, so dE/d ln V is 1.42 eV and dE/dP is −42.9 meV per GPa.", "The least direct gap changes by −27 meV when squeezed and by +26 meV when stretched, so its dE/d ln V is 1.33 eV and its dE/dP is −40.2 meV per GPa.", "Its elastic constants didn't settle whether the structure is mechanically stable, and these results are for it with its symmetry kept."]}, "run_times": {"this_property": ["r²SCAN relaxation in a fixed cell, 7 runs (24 atoms, 108 k-points): from 19 s (3 steps) to 40 s (7 steps) on 16 vCPUs (AMD EPYC), summing to 3.2 min.", "r²SCAN single point with band energies, 3 runs (24 atoms, 3×3×3 k-mesh, bands at 51 k-points): 10 to 14 s each on 16 vCPUs (AMD EPYC), summing to 35 s.", "Together these used 61 vCPU-minutes."]}}